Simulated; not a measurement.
{"material": "amorphous SiO₂/largely crystalline HfO₂ with an oxide layer of 75% Li and 25% Pr", "family": "dipole layers between amorphous silica and largely crystalline hafnia", "design": {"dopant": "Pr", "codopant": "Li", "share": 75}, "added_cations_1e14_per_cm2": {"Li": 5.44, "Pr": 1.81}, "method": "Learned potentials made this structure. NEP89 quenched the two films, and PET-MAD relaxed them, and then, with every mass set to 25 u, melted the middle of the stack at 5000 K, held it at 3200 K for 4.5 ps, cooled it to 1400 K in 9 ps and then to 100 K, and relaxed it. r²SCAN in our DFT code at 500 eV (PAW, Γ point, dipole correction) then relaxed it for up to 12 steps, towards 0.12 eV/Å. Atoms tagged 0 stayed where the potentials put them, and those tagged 2 moved as one body. The undoped stacks' and crystalline oxides' values were calculated beforehand in our DFT code, with the same PAW files. A threshold shift is the vacuum step of a blank, which is the same stack with a layer of HfO₂, less this stack's. The learned potential is poor for open 4f shells, so it melted La in place of Pr, and only the DFT relaxation tells the two apart. There Pr is trivalent, with its 4f electrons held in the core, so their levels are left out of the gap.", "check_against_measurements": "This method missed its check: for six elements, differences between mean shifts were 0.32 V off, where 0.25 was allowed and predicting no change gives 0.44. That supports a large change's direction, and not its size. The other quantities are unchecked. No measured shift was compared for Li. No measured shift was compared for Pr.", "limits": "There is no silicon channel, gate metal or fixed charge, and the layer was put at the interface by hand. The potentials have no explicit long-range electrostatics. PET-MAD's energies favour large dipoles more than r²SCAN's do, so it probably exaggerates differences between layers. The slab's free faces can set its gap. The melt's height is fixed by an assumed volume for each oxide, which the added thickness mostly repeats.", "note": "This is one small glass. Its step scatters from glass to glass by 0.6 to 1.2 V, depending on the layer, so only the mean of many is a prediction. A state's shares are as our DFT code divides it among the atoms, and another division would give other shares.", "caution": "Some of these results are doubtful; see the notes after them.", "zero_of_the_shifts": "The blank only adds HfO₂ to HfO₂, which should shift nothing, yet its vacuum step lies 0.26 ± 0.05 V from that of the stack with no layer, for an unknown cause. So the zero of these shifts is unsure by about that much, and those from the blank were mostly more negative than the measured ones.", "threshold_shift_of_all_cells_V": {"mean": -0.906, "standard_error": 0.068, "cells": 128, "mean_from_the_stack_with_no_layer": -0.641}, "r2SCAN": {"vacuum_step_hafnia_less_silica_eV": -0.962, "slab_gap_eV": 4.098, "highest_filled_state_shares": {"O": 0.93, "Si": 0.02, "Hf": 0.01, "Li": 0.02, "Pr": 0.01}, "lowest_empty_state_shares": {"O": 0.4, "Si": 0.0, "Hf": 0.6, "Li": 0.0, "Pr": 0.0}, "threshold_shift_V": -0.655, "largest_force_left_eV_per_angstrom": 0.057, "dopants": {"Li": {"effective_coordination_number": 2.97, "oxygen_bond_angstrom": 1.923, "share_of_its_oxygens_on_Si": 0.55, "share_of_its_oxygens_on_Hf": 0.45}, "Pr": {"effective_coordination_number": 5.53, "oxygen_bond_angstrom": 2.407, "share_of_its_oxygens_on_Si": 0.45, "share_of_its_oxygens_on_Hf": 0.73}}, "Si_O_Si_bridges": 44, "oxygens_on_one_Si": 8, "O_O_bonds": 0}, "structure_from_the_learned_potentials": {"cell_angstrom": [10.5, 10.5, 28.0], "elements": "O O O O Si O Si O O O O O Si O O Si Si Si O Si Si O O O Si O Si O O Si O O O Si O O O O O Si Si O O Si O O O O O Si Si O O O O O O Si Si O Si O O O Si Si O O Si O O Si O O Hf Hf O O O O O O O O O Hf Hf O Hf O Hf Hf Hf Hf O O Hf O Hf O O O O O O O O Hf Hf O Hf Hf Hf O O O Hf O O O O O O Hf O Hf O O O O O O Hf Hf O O O Hf O O O O Hf Hf O Li O O Li Li Pr Pr Li O Li Li O O", "tags": "10110000110111101011100100001110110111110001000101110100000011100101001011211212112221121211122221221211121222221122222121121111121221211112221211111111111111", "positions_angstrom": [[4.034, 8.534, 10.062], [8.443, 6.073, 7.876], [6.099, 5.944, 12.181], [5.262, 10.204, 11.919], [9.724, 2.888, 8.357], [2.887, 0.908, 8.062], [4.263, 3.494, 7.029], [10.034, 6.24, 5.866], [0.839, 9.496, 10.098], [0.692, 9.472, 14.182], [4.219, 4.968, 6.363], [8.427, 6.128, 10.516], [3.422, 1.788, 9.301], [6.005, 6.866, 9.787], [3.825, 5.301, 13.372], [7.697, 0.242, 5.887], [2.356, 5.258, 14.176], [8.454, 5.959, 6.243], [6.995, 1.694, 11.167], [4.482, 6.236, 12.278], [7.028, 6.755, 11.078], [3.634, 6.554, 8.224], [2.22, 6.694, 6.06], [8.878, 3.317, 11.98], [1.938, 1.7, 6.975], [7.77, 4.581, 5.652], [6.352, 8.117, 6.146], [4.83, 7.526, 6.002], [7.48, 8.122, 11.772], [5.987, 0.542, 10.692], [7.565, 3.92, 9.647], [3.028, 2.708, 6.273], [8.914, 8.792, 9.064], [8.58, 5.162, 9.229], [8.655, 2.882, 7.17], [9.208, 1.971, 9.618], [4.222, 7.84, 12.599], [1.419, 4.128, 13.444], [2.214, 1.509, 10.413], [8.179, 2.733, 10.684], [7.491, 9.409, 8.53], [9.236, 10.458, 5.443], [0.541, 7.594, 7.961], [1.498, 0.157, 11.074], [6.641, 9.567, 5.414], [3.904, 3.24, 8.622], [10.012, 4.357, 8.992], [6.688, 9.934, 9.795], [6.643, 8.289, 7.729], [4.373, 6.981, 9.618], [7.983, 8.492, 13.303], [2.688, 9.89, 11.898], [7.672, 0.173, 7.521], [8.713, 9.971, 13.134], [0.144, 10.117, 7.728], [0.609, 8.67, 5.559], [5.844, 3.1, 6.858], [0.024, 8.908, 8.809], [0.727, 7.261, 6.36], [7.322, 1.73, 5.335], [10.189, 0.017, 13.552], [1.753, 6.698, 14.353], [3.802, 6.014, 10.8], [1.306, 0.767, 5.803], [0.179, 10.134, 6.098], [4.06, 9.1, 11.597], [0.671, 2.4, 7.776], [8.893, 7.399, 14.003], [3.73, 6.478, 6.627], [7.495, 7.1, 5.6], [4.772, 1.215, 9.906], [7.357, 3.101, 6.241], [10.231, 5.199, 18.978], [0.024, 1.774, 19.057], [7.483, 7.034, 22.237], [0.901, 3.486, 18.372], [10.04, 7.03, 16.927], [8.631, 1.784, 22.665], [5.052, 5.267, 19.023], [8.957, 3.535, 20.852], [4.638, 6.956, 17.12], [10.217, 8.834, 18.997], [3.381, 5.28, 22.663], [0.983, 3.531, 20.659], [0.944, 8.783, 22.618], [0.958, 0.052, 18.39], [8.826, 1.555, 16.352], [8.632, 8.782, 22.665], [6.398, 3.472, 18.608], [6.232, 3.536, 20.653], [3.783, 8.926, 17.213], [3.735, 1.78, 17.32], [0.806, 7.007, 18.524], [7.484, 3.534, 22.239], [3.387, 8.787, 22.662], [6.191, 8.785, 22.606], [4.823, 8.786, 21.132], [5.151, 0.121, 17.07], [10.075, 8.784, 21.143], [3.386, 1.784, 22.661], [6.659, 8.637, 14.214], [3.702, 3.534, 20.844], [9.823, 3.476, 16.887], [2.018, 5.602, 17.966], [1.911, 8.473, 17.736], [3.707, 7.034, 20.852], [3.871, 1.708, 15.318], [4.822, 1.786, 21.132], [7.486, 0.033, 22.238], [0.942, 1.785, 22.62], [10.074, 1.785, 21.144], [2.236, 3.532, 22.242], [6.511, 0.094, 18.503], [10.088, 10.404, 16.928], [8.956, 7.037, 20.847], [6.186, 5.285, 22.609], [2.236, 7.034, 22.243], [6.233, 7.032, 20.651], [0.985, 7.037, 20.658], [5.234, 3.54, 16.971], [3.706, 0.037, 20.845], [2.937, 0.144, 18.204], [9.973, 1.341, 14.543], [2.241, 0.034, 22.244], [1.566, 1.867, 16.964], [6.247, 7.042, 18.473], [7.377, 2.017, 15.119], [7.623, 1.902, 18.147], [5.144, 1.777, 19.033], [0.939, 5.288, 22.61], [7.511, 5.145, 18.396], [8.629, 5.287, 22.662], [4.82, 5.284, 21.134], [3.779, 5.06, 17.285], [6.19, 1.787, 22.606], [5.067, 8.771, 18.955], [3.777, 9.253, 15.324], [8.814, 5.33, 16.889], [7.56, 8.815, 18.824], [8.959, 0.034, 20.853], [0.985, 0.033, 20.663], [6.234, 0.033, 20.652], [8.844, 8.745, 17.31], [10.07, 5.287, 21.138], [7.792, 4.84, 15.359], [0.067, 4.026, 12.167], [2.829, 4.488, 15.566], [7.637, 10.274, 16.654], [7.284, 6.74, 14.926], [8.314, 3.187, 13.79], [1.786, 2.146, 14.629], [5.725, 0.107, 14.754], [2.385, 8.507, 14.269], [2.958, 3.4, 18.295], [0.149, 7.596, 14.421], [6.395, 3.594, 15.444], [7.5, 7.195, 16.859], [0.458, 0.699, 12.202]]}, "structure_after_r2SCAN": {"cell_angstrom": [10.5, 10.5, 28.0], "elements": "O O O O Si O Si O O O O O Si O O Si Si Si O Si Si O O O Si O Si O O Si O O O Si O O O O O Si Si O O Si O O O O O Si Si O O O O O O Si Si O Si O O O Si Si O O Si O O Si O O Hf Hf O O O O O O O O O Hf Hf O Hf O Hf Hf Hf Hf O O Hf O Hf O O O O O O O O Hf Hf O Hf Hf Hf O O O Hf O O O O O O Hf O Hf O O O O O O Hf Hf O O O Hf O O O O Hf Hf O Li O O Li Li Pr Pr Li O Li Li O O", "tags": "10110000110111101011100100001110110111110001000101110100000011100101001011211212112221121211122221221211121222221122222121121111121221211112221211111111111111", "positions_angstrom": [[4.118, 8.501, 10.035], [8.443, 6.073, 7.876], [6.112, 5.878, 12.138], [5.278, 10.187, 11.918], [9.724, 2.888, 8.357], [2.887, 0.908, 8.062], [4.263, 3.494, 7.029], [10.034, 6.24, 5.866], [0.855, 9.473, 10.088], [0.638, 9.296, 14.052], [4.219, 4.968, 6.363], [8.453, 6.089, 10.515], [3.427, 1.788, 9.301], [6.019, 6.734, 9.707], [3.843, 5.228, 13.329], [7.697, 0.242, 5.887], [2.312, 5.17, 14.012], [8.454, 5.959, 6.243], [6.989, 1.702, 11.153], [4.498, 6.183, 12.251], [7.018, 6.684, 11.015], [3.634, 6.554, 8.224], [2.22, 6.694, 6.06], [8.838, 3.364, 11.953], [1.938, 1.7, 6.975], [7.77, 4.581, 5.652], [6.352, 8.117, 6.146], [4.83, 7.526, 6.002], [7.385, 8.106, 11.629], [5.991, 0.541, 10.69], [7.55, 3.912, 9.607], [3.028, 2.708, 6.273], [8.914, 8.792, 9.058], [8.579, 5.145, 9.212], [8.655, 2.882, 7.17], [9.202, 1.973, 9.614], [4.259, 7.787, 12.556], [1.368, 4.128, 13.19], [2.229, 1.487, 10.41], [8.169, 2.74, 10.666], [7.491, 9.409, 8.53], [9.236, 10.458, 5.443], [0.541, 7.594, 7.961], [1.533, 0.124, 11.053], [6.641, 9.567, 5.414], [3.904, 3.24, 8.622], [10.012, 4.357, 8.992], [6.682, 9.944, 9.781], [6.643, 8.289, 7.729], [4.395, 6.934, 9.602], [7.983, 8.377, 13.149], [2.722, 9.83, 11.847], [7.672, 0.173, 7.521], [8.717, 9.85, 12.977], [0.144, 10.117, 7.728], [0.609, 8.67, 5.559], [5.844, 3.1, 6.858], [0.024, 8.908, 8.809], [0.727, 7.261, 6.36], [7.322, 1.73, 5.335], [10.172, -0.115, 13.46], [1.746, 6.618, 14.219], [3.808, 5.977, 10.778], [1.306, 0.767, 5.803], [0.179, 10.134, 6.098], [4.105, 9.055, 11.569], [0.671, 2.4, 7.776], [8.889, 7.196, 13.707], [3.73, 6.478, 6.627], [7.495, 7.1, 5.6], [4.77, 1.204, 9.906], [7.357, 3.101, 6.241], [10.057, 4.935, 18.754], [-0.12, 1.491, 18.824], [7.334, 6.749, 22.02], [0.778, 3.224, 18.166], [9.902, 6.771, 16.699], [8.482, 1.499, 22.448], [4.895, 4.994, 18.818], [8.808, 3.251, 20.635], [4.496, 6.685, 16.923], [10.054, 8.548, 18.781], [3.232, 4.996, 22.446], [0.834, 3.246, 20.442], [0.795, 8.499, 22.401], [0.796, -0.253, 18.191], [8.732, 1.324, 16.218], [8.483, 8.497, 22.448], [6.223, 3.186, 18.395], [6.083, 3.251, 20.436], [3.641, 8.663, 17.002], [3.559, 1.525, 17.062], [0.652, 6.731, 18.305], [7.334, 3.249, 22.022], [3.238, 8.503, 22.445], [6.042, 8.501, 22.39], [4.674, 8.501, 20.915], [4.993, -0.115, 16.885], [9.926, 8.5, 20.926], [3.237, 1.5, 22.444], [6.712, 8.481, 14.125], [3.553, 3.249, 20.627], [9.67, 3.229, 16.69], [1.854, 5.302, 17.782], [1.778, 8.182, 17.544], [3.558, 6.75, 20.635], [3.715, 1.47, 15.059], [4.673, 1.501, 20.915], [7.337, -0.252, 22.022], [0.793, 1.501, 22.403], [9.925, 1.5, 20.927], [2.087, 3.248, 22.025], [6.357, -0.162, 18.309], [9.947, 10.12, 16.722], [8.806, 6.752, 20.63], [6.037, 5.0, 22.392], [2.087, 6.749, 22.026], [6.084, 6.748, 20.434], [0.836, 6.752, 20.441], [5.074, 3.283, 16.74], [3.557, -0.248, 20.628], [2.749, -0.11, 17.945], [9.922, 1.182, 14.452], [2.092, -0.251, 22.027], [1.426, 1.706, 16.712], [6.097, 6.768, 18.255], [7.282, 1.798, 14.994], [7.479, 1.648, 17.996], [4.976, 1.507, 18.818], [0.789, 5.004, 22.394], [7.332, 4.858, 18.16], [8.48, 5.002, 22.445], [4.671, 4.999, 20.917], [3.631, 4.8, 17.111], [6.041, 1.502, 22.389], [4.914, 8.507, 18.739], [3.728, 9.002, 15.135], [8.677, 5.083, 16.702], [7.4, 8.531, 18.618], [8.81, -0.251, 20.636], [0.836, -0.252, 20.446], [6.085, -0.251, 20.435], [8.672, 8.482, 17.102], [9.921, 5.003, 20.921], [7.721, 4.609, 15.11], [-0.13, 4.379, 12.123], [2.669, 4.292, 15.37], [7.488, 10.046, 16.498], [7.258, 6.517, 14.657], [8.229, 3.189, 13.761], [1.651, 2.135, 14.398], [5.656, -0.084, 14.642], [2.322, 8.407, 14.081], [2.834, 3.132, 18.111], [0.108, 7.455, 14.302], [6.262, 3.377, 15.232], [7.36, 6.919, 16.65], [0.505, 0.654, 12.192]]}, "notes_on_the_results": {"known_limit": "Where our DFT code holds a lanthanide's 4f shell in the core, it uses pslibrary's PAW files with an added f projector. That projector was set by agreement with VASP, so a repeat in VASP isn't wholly independent. "}, "run_times": ["melt and quench of 2 cells with the learned potential PET-MAD, 64 runs (158 atoms): 2,025 to 6,160 s each on 4 vCPUs (AMD EPYC, Intel Xeon).", "r²SCAN relaxation in our DFT code, 128 runs (158 atoms): 114 to 981 s each on 16 vCPUs (AMD EPYC, Intel Xeon).", "HSE06 single point in our DFT code, 4 runs (158 atoms): 711 to 928 s each on 16 vCPUs (Intel Xeon)."]}